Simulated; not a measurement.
{"formula": "CaZnAl", "space_group": "Imm2", "property": "relaxed structure and formation energy", "method": {"name": "r²SCAN", "program": "dft", "known_error": "On alloys and other crystals with few anions or none in our tests, it missed measured formation enthalpies by 0.05 eV per atom and volumes by 1.5% on average. Its competing phases and elements may have used one too. Put on one zero, their energies agreed within 0.13 meV per atom in nine of ten, but about one magnetic run in fifty ended in another state."}, "notes": ["A learned potential took the relaxation's first steps, and DFT finished it. No distortion of lower symmetry was looked for, except any that an order of spins or orbitals brings, so the crystal may be unstable against one.", "The hull is built from a list of measured and predicted phases of these elements, in the same method. Most of those were relaxed by a learned potential and then loosely by DFT, which in a few left the potential's cell as it was.", "The states at the Fermi level are averaged over about 0.1 eV.", "A label such as Ca1 counts that element's sites, in the structure's order.", "The formation energy is relative to fcc Ca, hcp Zn and fcc Al."], "structure": {"cell": {"a": 4.536, "b": 7.285, "c": 7.837}, "sites": [["Ca", "2a", 0, 0, 0], ["Ca", "2b", 0, 0.5, 0.0792], ["Zn", "4d", 0, 0.2061, 0.3761], ["Al", "4d", 0, 0.3064, 0.7067]], "relaxed_in": "r²SCAN", "before_relaxation": {"source": "a guess, made by putting other elements into another crystal's structure, and relaxing or resizing it with learned potentials", "space_group": "Imm2", "cell": {"a": 4.542, "b": 7.368, "c": 7.717}, "sites": [["Ca", "2a", 0, 0, 0], ["Ca", "2b", 0, 0.5, 0.0892], ["Zn", "4d", 0, 0.2023, 0.3806], ["Al", "4d", 0, 0.3113, 0.7109]]}}, "values": {"formation_energy_eV_per_atom": -0.343, "energy_above_hull_meV_per_atom": 0, "cohesive_energy_eV_per_atom": 2.72, "band_gap_eV": 0.0, "states_at_fermi_level_per_eV_per_atom": 0.37, "unenhanced_sommerfeld_coefficient_mJ_per_K2_per_mol_of_atoms": 0.86, "density_g_per_cm3": 3.4, "volume_Å3_per_atom": 21.58, "magnetic_order": "none", "dimensions_of_bonding": 3, "is_polar": true, "nearest_neighbours_Å": {"Zn–Al": 2.63, "Ca–Al": 3.12, "Ca–Zn": 3.15}, "neighbours": {"Ca1": "6 Al (4 at 3.12 and 2 at 3.20 Å), 6 Zn (4 at 3.27 and 2 at 3.31 Å) and 2 Ca at 3.69 Å", "Ca2": "6 Zn (4 at 3.15 and 2 at 3.16 Å), 6 Al (2 at 3.24 and 4 at 3.34 Å) and 2 Ca at 3.69 Å", "Zn": "3 Al (2 at 2.63 and 1 at 2.69 Å), 1 Zn at 3.00 Å and 6 Ca at 3.15 to 3.31 Å", "Al": "3 Zn (2 at 2.63 and 1 at 2.69 Å), 1 Al at 2.82 Å and 6 Ca at 3.12 to 3.34 Å"}, "lowest_mixture_of_other_formulas": [{"formula": "Ca2Zn3Al", "space_group": "P6_3/mmc", "share_of_atoms": 0.667, "formation_energy_eV_per_atom": -0.33, "structure_is_by_analogy": true}, {"formula": "CaAl2", "space_group": "Fd-3m", "share_of_atoms": 0.333, "formation_energy_eV_per_atom": -0.363, "structure_is_from": "the Materials Project"}], "energy_above_that_mixture_meV_per_atom": -1}, "notes_on_the_results": {"notes": ["Another structure of this formula, one from Alexandria in space group C2/m, lies 6 meV per atom above the crystal.", "The relaxed crystal is itself among the listed phases, one built by analogy with a form of CaHgAl.", "No lower state came from starting with parallel or opposed spins."]}, "run_times": {"relaxation_and_ground_state": ["The learned potential PET-MAD, first guess at the structure, which DFT may not use (6 atoms): 10 s on 4 vCPUs (AMD EPYC).", "r²SCAN single point, 9 runs: from 11 s (6 atoms, 256 k-points, light settings) to 28 s (12 atoms, 128 k-points, spin-polarised, light settings) on 4 vCPUs (AMD EPYC), summing to 3.0 min.", "r²SCAN single point, 2 runs (12 atoms, 128 k-points, spin-polarised, light settings): 12 to 14 s each on 16 vCPUs (AMD EPYC).", "r²SCAN relaxation (6 atoms, 320 k-points, 5 steps): 20 s on 4 vCPUs (AMD EPYC).", "r²SCAN single point with band energies (6 atoms, 360 k-points, bands at 317 k-points): 13 s on 16 vCPUs (AMD EPYC).", "Together these used 24 vCPU-minutes."]}}